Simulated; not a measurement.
{"formula": "Rb3Mn2F7", "space_group": "I4/mmm", "property": "altermagnetism and spin splitting", "method": {"name": "r²SCAN+U (U = 1.7 eV on Mn)", "program": "dft", "known_error": "Its classing of a given order agreed with a second analysis for all 137 antiferromagnets in our tests, so it is as sure as the calculated order and structure."}, "notes": ["The remaining notes are on the crystal's structure and ground state.", "In our tests on five chlorides and bromides, the gap in r²SCAN with a U was up to 1.5 eV too narrow. We have tested no fluoride, whose gap may be several eV too narrow.", "r²SCAN+U can choose the wrong magnetic order, or give one to a crystal that really has none."], "values": {"is_altermagnet": false, "largest_spin_moment_within_a_sphere_μB": 4.24}, "structure": {"cell": {"a": 4.242, "c": 22.304}, "sites": [["Rb", "2a", 0, 0, 0], ["Rb", "4e", 0, 0, 0.1853], ["Mn", "4e", 0, 0, 0.4043], ["F", "2b", 0, 0, 0.5], ["F", "4e", 0, 0, 0.3101], ["F", "8g", 0, 0.5, 0.0947]], "relaxed_in": "r²SCAN+U (U = 1.7 eV on Mn)", "starting_structure": "a calculated one, made by putting other elements into a structure from the Materials Project or the Crystallography Open Database and relaxing it with the learned potential PET-OMat"}, "ground_state": {"method": "r²SCAN+U", "program": "dft", "energy_above_hull_meV_per_atom": 0, "magnetic_order": "antiferromagnetic"}, "notes_on_the_results": {"notes": ["In the calculated order, spins are opposed in all of the Mn–Mn pairs at 4.24 Å and in all at 4.27 Å. The real crystal's pattern can be another.", "It isn't an altermagnet, since a translation takes one spin's atoms to the other's, which makes the two spins' bands the same at every k-point. None of the orders that were searched is one."]}}